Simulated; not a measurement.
{"formula": "Be2B", "space_group": "Fm-3m", "property": "the elastic constants, and the bulk, shear and Young's moduli", "method": {"name": "small strains, starting from the crystal as relaxed in vdW-DF-cx", "program": "VASP 6.6.1", "run_in": "vdW-DF-cx", "as_run": ["VASP strained the relaxed crystal, in vdW-DF-cx."], "in_general": "The cell is strained slightly along each independent direction, its atoms are relaxed, and the elastic constants are read from the stresses, in the ground state's own method and magnetic order. The moduli are Hill's means for a dense polycrystal at 0 K. They say how a perfect crystal gives at first, and nothing of when it yields or breaks. Our DFT code, VASP or ABINIT gives the forces and stresses, and our own scripts fit the constants to them. Outside our DFT code they also relax the atoms, and they correct VASP's stress for its cutoff."}, "notes": ["VASP strained the relaxed crystal, in vdW-DF-cx."], "values": {"bulk_modulus_in_GPa": 142, "shear_modulus_in_GPa": 113, "Young's_modulus_in_GPa": 268}, "structure": {"cell": {"a": 4.584}, "sites": [["Be", "8c", 0.25, 0.25, 0.25], ["B", "4a", 0, 0, 0]], "relaxed_in": "vdW-DF-cx", "starting_structure": "a measured one from the Crystallography Open Database"}, "notes_on_the_results": {"notes": ["Elastic constants in GPa (atoms relaxed under strains of about 2%): C₁₁ = 257, C₁₂ = 84.7, C₄₄ = 135.", "A polycrystal, by Hill's mean: bulk modulus 142 GPa, shear modulus 113 GPa, Young's modulus 268 GPa, Poisson's ratio 0.19."]}, "run_times": {"this_calculation": ["The learned potential PET-OMat, finite-difference Hessian to precondition DFT's relaxation, 2 runs (3 atoms): 8 s each on 4 vCPUs (AMD EPYC).", "VASP, vdW-DF-cx relaxation in a fixed cell for the elastic constants, 2 runs (3 atoms, 23×23×23 k-mesh, 3 steps): 78 s to 2.1 min each on 16 vCPUs (AMD EPYC).", "Together these used 55 vCPU-minutes."]}}